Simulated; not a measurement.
{"formula": "ZnAlON", "space_group": "Pmc2_1", "property": "Seebeck coefficient against doping and temperature", "of": {"carriers": "holes"}, "method": {"name": "Boltzmann equation at a constant relaxation time, on r²SCAN's bands with spin–orbit coupling", "program": "The DFT code and BoltzTraP2 26.3.1", "known_error": "In our only tests with gaps over 1 eV in r²SCAN, on three oxides and TiCoSb, whose gaps reach 2.2 eV, it fell short of all 14 measured coefficients, typically by a third."}, "notes": ["Each mass is that of one parabolic band with as many holes and the same conductivity or Seebeck coefficient.", "While one sign of carrier conducts, the coefficient depends on how the relaxation time changes with energy, and not on its length. The second set of values has scattering in proportion to the density of states, which in doped crystals missed measurements by more, nearly always falling short, and sometimes had the wrong sign.", "Doping only moves the Fermi level in the static crystal's bands, which is crude at 10²¹ per cm³. Phonon drag and polarons are left out, and whether the crystal can be so doped or so heated isn't calculated.", "The remaining notes are on the crystal's structure and ground state.", "The gap of an oxide of Zn, Cd, In or tetravalent Sn in r²SCAN is often half the real one."], "caution": "Some of these results are doubtful; see the notes after them.", "structure": {"cell": {"a": 3.161, "b": 5.446, "c": 5.157}, "sites": [["Zn", "2a", 0, 0.1806, 0], ["Al", "2b", 0.5, 0.3437, 0.4848], ["O", "2a", 0, 0.1888, 0.5871], ["N", "2b", 0.5, 0.347, 0.1282]], "relaxed_in": "r²SCAN", "starting_structure": "a calculated one from the Open Quantum Materials Database"}, "values": {"net_doping_per_cm3": [1e+18, 1e+19, 1e+20, 1e+21], "seebeck_coefficient_microvolt_per_K": {"300 K": [626, 428, 233, 65], "600 K": [700, 502, 305, 123], "900 K": [748, 550, 353, 166]}, "seebeck_coefficient_with_scattering_by_density_of_states_microvolt_per_K": {"300 K": [597, 400, 210, 51], "600 K": [673, 475, 278, 91], "900 K": [711, 515, 318, 128]}, "seebeck_coefficient_by_axis_microvolt_per_K": {"a": {"300 K": [627, 429, 234, 66], "600 K": [703, 504, 307, 126], "900 K": [752, 553, 356, 169]}, "b": {"300 K": [573, 375, 180, 71], "600 K": [694, 496, 306, 189], "900 K": [781, 589, 395, 223]}, "c": {"300 K": [621, 423, 227, 51], "600 K": [680, 482, 283, 87], "900 K": [708, 510, 312, 112]}}, "conductivity_over_relaxation_time_1e18_per_ohm_m_s": {"300 K": [0.027, 0.27, 2.7, 26], "600 K": [0.026, 0.26, 2.6, 25], "900 K": [0.025, 0.25, 2.5, 24]}, "conductivity_over_relaxation_time_by_axis_1e18_per_ohm_m_s": {"a": {"300 K": [0.072, 0.72, 7.2, 70], "600 K": [0.071, 0.71, 7.0, 69], "900 K": [0.069, 0.69, 6.9, 68]}, "b": {"300 K": [0.0007, 0.0069, 0.061, 0.31], "600 K": [0.0005, 0.0049, 0.048, 0.45], "900 K": [0.00053, 0.0052, 0.052, 0.58]}, "c": {"300 K": [0.0086, 0.085, 0.85, 7.2], "600 K": [0.0076, 0.075, 0.74, 6.2], "900 K": [0.0064, 0.063, 0.62, 5.2]}}, "undoped_seebeck_coefficient_microvolt_per_K": {"900 K": -461}, "undoped_seebeck_coefficient_with_scattering_by_density_of_states_microvolt_per_K": {"900 K": -878}, "undoped_seebeck_coefficient_by_axis_microvolt_per_K": {"a": {"900 K": 25}, "b": {"900 K": -945}, "c": {"900 K": -808}}, "undoped_conductivity_over_relaxation_time_1e18_per_ohm_m_s": {"900 K": 0.00044}, "undoped_conductivity_over_relaxation_time_by_axis_1e18_per_ohm_m_s": {"a": {"900 K": 0.00061}, "b": {"900 K": 0.00035}, "c": {"900 K": 0.00037}}, "undoped_carriers_of_each_sign_per_cm3": {"900 K": 4000000000000000.0}, "fermi_level_below_the_valence_band_top_eV": {"300 K": [-0.13, -0.07, 0.0, 0.13], "600 K": [-0.3, -0.18, -0.06, 0.12], "900 K": [-0.5, -0.32, -0.13, 0.09]}, "conductivity_mass_in_electron_masses": {"300 K": [1.0, 1.0, 1.0, 1.1], "600 K": [1.1, 1.1, 1.1, 1.1], "900 K": [1.1, 1.1, 1.1, 1.2]}, "seebeck_mass_in_electron_masses": {"300 K": [2.8, 2.8, 2.7, 2.2], "600 K": [2.5, 2.5, 2.5, 2.3], "900 K": [2.4, 2.4, 2.4, 2.4]}, "highest_power_factor_over_relaxation_time_1e10_W_per_m_K2_s": {"300 K": 17, "600 K": 39, "900 K": 67}, "doping_at_that_power_factor_per_cm3": {"300 K": 3e+20, "600 K": 7e+20, "900 K": 1e+21}, "seebeck_coefficient_at_that_power_factor_microvolt_per_K": {"300 K": 159, "600 K": 152, "900 K": 166}, "gap_of_these_bands_eV": 1.59}, "ground_state": {"method": "r²SCAN", "program": "dft", "energy_above_hull_meV_per_atom": 59, "magnetic_order": "none"}, "notes_on_the_results": {"notes": ["The bands have a gap of 1.59 eV, against a gap of 1.59 eV without spin–orbit coupling.", "Within 0.3 eV of their top, the valence bands have maxima at Γ (one valley) and at the zone-boundary point k = (0, 0, 0.5) (one valley, in one spin–orbit branch, 0.24 eV lower). Here k is in the reciprocal axes of the conventional cell. Valleys with a barrier of under 15 meV between them count as one. Where the coupling parts the spins, a valley that is named for a point may lie beside it. Where two bands cross, the interpolation can make the crossing look like a valley.", "The sums count the calculated bands' states within 1.2 eV of the band edges, with BoltzTraP2's limit on the Fermi function's argument (fd._FD_XMAX) set to 60. For the second set, our script finds the mean squared velocity at each energy in bins of 0.005 meV, on up to eight randomly shifted k-meshes.", "BoltzTraP2 interpolated the bands from 449 k-points that symmetry leaves distinct, and misses further points near the edges by about 1 meV. As a check, the sums were repeated with those further points in the interpolation, with other random shifts. That changes the given tables of Seebeck coefficients and conductivities by 2% or less, with a coefficient's size taken as at least 86 μV/K and at most 500.", "The undoped values hang on the gap, and the coefficient above all on the assumption that electrons and holes have the same relaxation time. At 900 K they hold only for a perfect crystal, since a real one's defects can outnumber so few carriers. At 300 and 600 K so few carriers cross the gap that they aren't given.", "The values without an axis are for grains of all orientations side by side. It can conduct under 5% as well along b as it does at best, so the coefficient there is of little use.", "The highest power factor is sought among the dopings of 10¹⁷ to 10²¹ per cm³ that give the coefficient the carriers' own sign, and leave the Fermi level within 0.5 eV of the gap. At 900 K it is still rising at one of those limits.", "The remaining notes are on the crystal's structure and ground state.", "The crystal lies 59 meV per atom above another structure of this formula, one from OQMD in space group Pmc2_1 too but with its atoms arranged differently."]}, "run_times": {"this_property": ["r²SCAN+SOC single point with band energies, 3 runs (8 atoms, 90 k-points): from 13 s (bands at 81 k-points) to 23 s (bands at 255 k-points) on 16 vCPUs (Intel Xeon), summing to 54 s.", "BoltzTraP2, band interpolation and Boltzmann transport, 2 runs (8 atoms, 6 bands): 15 s (449 irreducible k-points) and 18 s (477 irreducible k-points) on 4 vCPUs (AMD EPYC).", "BoltzTraP2, band interpolation and search for valleys (8 atoms, 6 bands, 449 irreducible k-points): 5 s on 4 vCPUs (AMD EPYC).", "Together these used 17 vCPU-minutes."]}}